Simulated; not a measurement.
{"formula": "GaPoCl", "space_group": "Pnnm", "property": "orbital make-up of the electronic states", "method": {"name": "r²SCAN+rVV10, with Löwdin's projections of the states", "program": "our DFT code", "known_error": "In our tests on 61 crystals, our DFT code and VASP agreed within 0.05 eV on a centre and 1 point on a share nine times in ten, but another choice of orbitals often changes a share by 10 to 60% of itself, and typically moves a centre by 0.1 eV, or by 0.3 for an early metal's d and 0.7 for a metal's p."}, "notes": ["Our DFT code projects the states on free atoms' orbitals, made orthogonal by Löwdin's method, and our own script averages over energy, so counts and shares are approximate.", "A shell's centre is the mean energy of the middle 80% of its filled states, over all its element's atoms, and its marks are the means around their 10% and 90% points. Its count includes its share of the bonds, so a formally empty shell has one too.", "Energies are from the valence-band top, and states are counted down to −17 eV. A shell may have gaps between its marks, so its centre is a mean and needn't be a level. Weight in a distant band can pull a mark far out, and the centre too.", "The shares of the highest filled and the lowest empty state are means over any states that are degenerate with them. Those within 0.3 eV can differ, since a flatter band nearby can outweigh that state.", "The rest of the states lies in shells that aren't named, such as most elements' outer s, or in no orbital, as between the atoms.", "These states are calculated without spin–orbit coupling, which would split Po 6p.", "The remaining notes are on the crystal's structure and ground state.", "Nearly all the compounds of Po from which the hull is built are copies of like elements' compounds, so a missing competing phase is likelier than usual.", "Without spin–orbit coupling, the gap in r²SCAN+rVV10 of a compound of Pb, Bi or Po can be far wider than the real one, as it is in PbTe and Bi₂Te₃.", "With spin–orbit coupling a gap in r²SCAN+rVV10 is usually too narrow, so it needn't be nearer the real one than the gap without."], "structure": {"cell": {"a": 5.916, "b": 14.329, "c": 4.215}, "sites": [["Ga", "4g", 0.0072, 0.1879, 0], ["Po", "4g", 0.2298, 0.3536, 0], ["Cl", "4g", 0.2603, 0.0736, 0]], "relaxed_in": "r²SCAN+rVV10", "starting_structure": "a guess, made by putting other elements into another crystal's structure, with its cell estimated from like compounds, by learned potentials and a fit to DFT's volumes"}, "values": {"filled_shells": {"Ga 4s": {"electrons_per_atom": 1.1, "centre_eV": -6.32, "lower_mark_eV": -12.6, "upper_mark_eV": -3.2}, "Ga 4p": {"electrons_per_atom": 1.8, "centre_eV": null, "lower_mark_eV": null, "upper_mark_eV": -1.0}, "Po 6p": {"electrons_per_atom": 3.9, "centre_eV": -2.12, "lower_mark_eV": -5.3, "upper_mark_eV": -0.7}, "Cl 3p": {"electrons_per_atom": 5.5, "centre_eV": -2.95, "lower_mark_eV": -5.1, "upper_mark_eV": -1.4}}, "shares_within_0.3_eV_of_the_valence_band_top_percent": {"Po 6p": 75, "Cl 3p": 12, "Ga 4p": 11, "the rest": 2}, "shares_within_0.3_eV_of_the_conduction_band_bottom_percent": {"Po 6p": 40, "Ga 4s": 33, "Ga 4p": 13, "Cl 3p": 4, "the rest": 10}, "shares_of_the_highest_filled_state_percent": {"Po 6p": 77, "Cl 3p": 12, "Ga 4p": 9, "the rest": 2}, "shares_of_the_lowest_empty_state_percent": {"Po 6p": 47, "Ga 4s": 39, "Ga 4p": 3, "Cl 3p": 1, "the rest": 10}}, "ground_state": {"method": "r²SCAN+rVV10", "program": "our DFT code", "energy_above_hull_meV_per_atom": 0, "magnetic_order": "none"}, "notes_on_the_results": {"notes": ["Part of Ga 4p lies far down, among the s bands, which pull its lower mark down to −13.9 eV, and can pull its centre too, which comes out at −4.62 eV, so neither is given as a value."]}, "run_times": {"this_property": ["Our DFT code, r²SCAN+rVV10 single point with density of states (12 atoms, 90 k-points, 520-point k-mesh for the density of states): 65 s on 16 vCPUs (Intel Xeon)."]}}